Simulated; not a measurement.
{"formula": "Sr2MgBiSb", "space_group": "Cmc2_1", "property": "point defect", "of": {"defect": "Al on Mg's site"}, "method": {"name": "r²SCAN+rVV10 supercell at one k-point, searched from several starting structures in PBEsol, corrected for its size, and set against HSE06's band edges", "program": "VASP 6.6.1, with our DFT code for the band edges and the permittivity, and pydefect 0.10.1 for the correction"}, "notes": ["Charges from +1 to −1 were calculated, in a supercell of 50 atoms whose images lie 12.2 Å apart. There, at one mean-value k-point, away from Γ, VASP relaxed twelve defect structures with PBEsol, and then, with r²SCAN+rVV10, the best at each charge that the defect held. A relaxation stops, often at its first step in the second functional, once it is predicted to gain under 4 meV more in the first or 8 meV in the second, and that gain is counted. One that runs out of steps may have up to 50 meV left. The size correction (after Kumagai and Oba) uses a static permittivity of 14.9 to 15.8 by axis.", "Only the nearest neighbours are listed, so longer bonds may be left out.", "The remaining notes are on the crystal's structure and ground state.", "Without spin–orbit coupling, the gap in r²SCAN+rVV10 of a compound of Pb, Bi or Po can be far wider than the real one, as it is in PbTe and Bi₂Te₃.", "With spin–orbit coupling a gap in r²SCAN+rVV10 is usually too narrow, so it needn't be nearer the real one than the gap without."], "structure": {"cell": {"a": 4.822, "b": 18.128, "c": 7.845}, "sites": [["Sr", "4a", 0, 0.0262, 0], ["Sr", "4a", 0, 0.1993, 0.3149], ["Mg", "4a", 0, 0.4051, 0.1557], ["Bi", "4a", 0, 0.173, 0.7501], ["Sb", "4a", 0, 0.4371, 0.7875]], "relaxed_in": "r²SCAN+rVV10", "starting_structure": "a calculated one from the Open Quantum Materials Database"}, "values": {"host_band_gap_eV": 1.18, "stable_charges": [1, 0], "transition_levels": [{"charges": "+1/0", "above_valence_band_eV": 1.16, "below_conduction_band_eV": 0.02, "kind": "shallow donor"}], "formation_energy_with_fermi_level_at_valence_band_top_eV": {"+1": -0.28, "0": 0.89, "-1": 2.39}, "formation_energy_with_fermi_level_in_mid_gap_eV": 0.31, "growth_for_these_energies": {"favours_the_defect": "most", "chemical_potentials_from_elements_at_0_K_eV": {"Al": 0.0, "Mg": -0.59}, "in_equilibrium_with": ["elemental Al", "solid Sr₂MgBi₂ from OQMD", "solid Sr₃AlSb₃ from the Materials Project"]}}, "ground_state": {"method": "r²SCAN+rVV10", "program": "our DFT code", "energy_above_hull_meV_per_atom": 0, "magnetic_order": "none"}, "notes_on_the_results": {"notes": ["Aligned by the mean electrostatic potential, HSE06's valence-band top lies 0.15 eV below r²SCAN+rVV10's, and its conduction-band bottom 0.04 eV above r²SCAN+rVV10's, whose gap is 0.98 eV with the supercell's settings. These values leave out spin–orbit coupling, which narrows the ground state's gap by 0.34 eV. Unless it is said below, a deep level stays put while those edges move, so its depth changes by that edge's shift.", "The level (+1/0) is shallow: no deeper state of its electron was found by a search that began in PBEsol, and a hydrogen-like model with a calculated band mass of 0.3 free-electron masses binds it by roughly 0.017 eV. No negative state was found to be stable in the gap (though the crossing (+1/−1) lies only 0.16 eV inside the conduction band).", "At a charge of +1, it has 2 Bi at 2.81 Å, 2 Sb at 2.80 to 2.88 Å and 2 Sr at 3.41 Å, where Mg had 2 Bi at 2.89 Å, 2 Sb at 2.95 to 3.04 Å and 2 Sr at 3.48 Å.", "At a charge of −1 it or the atoms near it can rearrange, but the best such structure that was found misses being stable by 0.33 eV where it comes nearest: it has 1 Sb at 2.77 Å, 2 Bi at 2.87 Å and 3 Sr at 3.22 to 3.28 Å, where Mg had 2 Bi at 2.89 Å, 2 Sb at 2.95 to 3.04 Å and 2 Sr at 3.48 Å (of which 2 Sr are now 3.92 to 3.95 Å away and 1 Sb is now 4.50 Å away), and lies 1.3 Å off the site.", "With the Fermi level less than 0.28 eV above the valence-band top its energy is below zero, so it would form until it had pushed the Fermi level back."], "on_the_method": {"known_error": "Twenty donors' levels were 0.15 eV from measured ones on average, but the seven deeper than 0.1 eV were 0.4 off and the worst 1.4; formation energies were 0.5 eV off for Schottky and Frenkel pairs, nearly all in halides, and a like calculation of neutral oxygen vacancies was 0.8 eV off."}}, "run_times": {"this_property": ["Our DFT code, r²SCAN single point, 2 runs (10 atoms): 14 s (36 k-points) and 28 s (144 k-points) on 4 vCPUs (AMD EPYC).", "Our DFT code, r²SCAN single point with band energies, 2 runs (10 atoms, 36 k-points): 17 s (bands at 17 k-points) and 34 s (bands at 62 k-points) on 4 vCPUs (AMD EPYC).", "Our DFT code, HSE06 single point with band energies (10 atoms, 48 k-points, bands at 1 k-point): 2.0 min on 16 vCPUs (AMD EPYC).", "Our DFT code, r²SCAN single point with band energies (10 atoms, 48 k-points, bands at 4 k-points): 8 s on 4 vCPUs (AMD EPYC).", "Our DFT code, r²SCAN DFPT Γ-point phonons, permittivity and Born charges with their ground state (10 atoms, 80 k-points, 270-point k-mesh for the density and further k-points of its own for the field's response): 1.7 min on 16 vCPUs (AMD EPYC).", "pydefect, finite-size charge corrections, 11 runs: 2 s each on 4 vCPUs (Intel Xeon), summing to 22 s.", "Its runs, timed or not, include those on the perfect crystal, and any on an element, but not those behind its hull of competing phases."]}}